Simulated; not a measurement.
{"formula": "Ce5C6Br3", "space_group": "C2/m", "property": "a calculation that gave no result", "of": {"calculation": "small strains"}, "method": {"name": "small strains, for the crystal as relaxed in r²SCAN", "program": "The DFT code for the ground state"}, "notes": ["The remaining notes are on the crystal's structure and ground state.", "r²SCAN leaves the 4f electron of trivalent Ce at the Fermi level, which can make an insulator a metal. A partly filled 4f shell has several states in r²SCAN, and a calculation can end in one that is up to 0.1 eV per atom above the lowest.", "r²SCAN can give a metal moments that are too large, or that the real one lacks, and can choose the wrong order."], "caution": "The crystal's structure or ground state is in some doubt; see the notes after the results.", "structure": {"cell": {"a": 22.606, "b": 3.906, "c": 16.472, "beta": 124.15}, "sites": [["Ce", "4i", 0.0001, 0, 0.3966], ["Ce", "4i", 0.0022, 0, 0.8985], ["Ce", "4i", 0.33, 0, 0.6191], ["Ce", "4i", 0.3344, 0, 0.4004], ["Ce", "4i", 0.3384, 0, 0.8518], ["C", "4i", 0.1281, 0, 0.2308], ["C", "4i", 0.1297, 0, 0.4673], ["C", "4i", 0.1983, 0, 0.2858], ["C", "4i", 0.2002, 0, 0.5169], ["C", "4i", 0.4644, 0, 0.4803], ["C", "4i", 0.4641, 0, 0.9649], ["Br", "4i", 0.1691, 0, 0.0137], ["Br", "4i", 0.1695, 0, 0.7489], ["Br", "4i", 0.4847, 0, 0.2383]], "relaxed_in": "r²SCAN", "starting_structure": "a calculated one from the Materials Project"}, "ground_state": {"method": "r²SCAN", "program": "dft", "energy_above_hull_meV_per_atom": 25, "magnetic_order": "antiferromagnetic", "kind_of_order_is_decided_in_this_method": false}, "notes_on_the_results": {"notes": ["A strained cell's electrons did not reach self-consistency.", "The remaining notes are on the crystal's structure and ground state.", "One structure of this formula that might lie lower, Ce₅C₆Br₃ (from the Materials Project, a second form in space group C2/m, with 28 atoms in its primitive cell), went uncalculated, so the energy above the hull may be too low.", "The magnetic order is undecided, since the lowest states are too close to rank with confidence.", "In its magnetic order, a distortion shifts atoms by up to 0.03 Å, which is averaged out in the structure that is given."]}, "run_times": {"this_calculation": ["r²SCAN relaxation in a fixed cell for the elastic constants, with its SCF unconverged, 19 runs (56 atoms, 96 k-points, spin-polarised): 17 to 58 min each on 32 vCPUs, summing to 11 h."]}}